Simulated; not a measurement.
{"step": "MoOI3* → MoI3* + O*", "face": "tetragonal MoSi₂(110)", "about": "Part of a network of reactions for the thermal atomic layer deposition of MoSi2 on itself. The slab was cut from the crystal at rev-vdW-DF2's lattice (a = 3.215, c = 7.867 Å), and is 6.8 Å thick, with its lowest 50% of atoms held and Mo and Si outermost. In rev-vdW-DF2 its surface energy is 8% above that of the lowest face that was tried, (112), at chemical potentials midway between those of the film's equilibria with its two neighbouring solids. In rev-vdW-DF2's tests of this slab with Cl, CO and an adatom, a finer k-mesh than the energies' moved an energy of adsorption by up to 0.005 eV (0.2%), a wider cell (where the site was the same) by 0.007 eV (0.3%), and more held layers by 0.04 eV (2.1%), where the percentages are of those energies' mean size. The film is taken to be this form of the crystal, though it may grow in another, or be amorphous.", "method": "Plane-wave PAW DFT in our DFT code. rev-vdW-DF2 made the structures and vibrations, from starts that learned potentials proposed, and r²SCAN+rVV10, optB88-vdW and RPBE are single points on those structures. optB88-vdW is close kin to rev-vdW-DF2, so their agreement shows little, and RPBE has no dispersion, so it binds large fragments too weakly. A star marks what is adsorbed. Each fragment is alone in its cell on a clean face, where a film that grows is crowded and rough. Energies are electronic, with no zero-point energy unless they say so. The slab is Mo28Si56, with its lowest 42 atoms held, in a cell of 1.25 nm² by 22.5 Å, with a dipole correction. Its k-mesh is 2×2 shifted for structures and 3×3 for energies, which are extrapolated from a Gaussian smearing of 0.2 eV. Each energy had a search for lower electronic states. rev-vdW-DF2's also tested for a magnet, and the other methods have spin only where it found one. Wavenumbers are with the slab held still, so by the reduced mass the stretch of a bond to one of its atoms is too low, by up to about half where that atom is much the lighter. Reactants and products are each at their lowest found, and apart, from runs that aren't among those timed here. Atoms count as bonded within 1.22 times the sum of their covalent radii plus 0.1 Å, and hollows of different stacking aren't told apart.", "search": "The learned potential PET-MAD began 18 scans and 40 guesses with the bonds half made, and refined the lowest, which it also tried at 24 other places. Another learned potential climbed from 32 copies of the lowest tops. A second search began from a low pose of MoOI3* that DFT had relaxed, and DFT also tried pulling that apart. DFT tried 3 of the lowest paths, and a lower one may exist. Moves between sites and conformers are taken to be faster than the step. One calculator jumped between all these structures, which is the likely cause of any warning on its trajectory's energy.", "known_errors": ["Against 15 barriers of small molecules on Ru, Rh, Ir and NiAl, derived from measurements (three are those of functionals that match molecular beams, one of them RPBE), the mean absolute error was 0.41 eV (46% of the mean size) in rev-vdW-DF2, 0.50 (55%) in r²SCAN+rVV10, 0.35 (39%) in optB88-vdW and 0.16 (18%) in RPBE. On average rev-vdW-DF2 put the 7 from the gas 0.56 eV (77%) too low, the 5 splittings on the surface 0.29 eV (31%) too low and the 3 recombinations 0.28 eV (22%) too high. In rev-vdW-DF2, 29 differences between them of over 0.2 eV (0.87 on average) were 58% off, and 86% had the right sign. So rev-vdW-DF2 missed our pass mark (0.2 eV and 25%, with differences under 50% off and 85% right in sign). RPBE met it. Trends between faces are barely tested. No measured case had a halogen, a precursor or a large ligand, or was on Mo or a silicide.", "In all 26 whole reactions that were checked against tabulated enthalpies (of metal halides, carbonyls and RuO₄), all four methods put the way from the gaseous precursor to the film too far uphill, by a mean 1.6 to 1.9 eV a molecule (47% to 57% of the mean size). Their spread doesn't show this error, and how it's shared among the steps is unknown.", "A random 162 steps were searched again on PET-MAD alone, about three times as hard and from another seed. In rev-vdW-DF2 its top was over 0.1 eV lower (about 14% of a typical barrier) in 24, and that much higher in 11. Only 10 of the lower ones were converged saddles that lead to the products, and those were at most 0.5 eV lower.", "As a test of the program alone, VASP made r²SCAN+rVV10 single points on the same structures for 1099 steps of smaller fragments without spin. Its barriers differed from our DFT code's by a mean 0.004 eV (0.6% of their mean size), and by at most 0.03."], "outcome": "On the lowest proposed path DFT found no saddle, and its start relaxed straight to the products. The top is no stationary point: DFT relaxed it with its reacting coordinates held where PET-MAD's path was highest, and with springs on any other bond within the adsorbate that was about to part.", "reaction_energy_eV": {"rev-vdW-DF2": 0.3, "r²SCAN+rVV10": 0.21, "optB88-vdW": 0.25, "RPBE": 0.23, "range": "0.09 eV, 36% of their mean size (0.09 eV without RPBE)", "signs": "agree"}, "in_rev-vdW-DF2": {"apart": {"MoOI3*": "Mo to 2 Mo and 2 Si; I to 1 Mo and 1 Si (×2); I to 1 Mo; O to 1 Mo", "MoI3*": "Mo to 3 Mo and 4 Si; I to 1 Mo (×3)", "O*": "O to 1 Mo and 2 Si"}, "along_the_path": {"top": {"eV_against_the_top_on_the_structures_mesh": 0.0, "parting_Mo1–O5_Å": 3.26, "bonded": "Mo to 2 Mo and 2 Si; I to 1 Mo (×3); O to 1 Mo and 2 Si"}, "after": {"eV_against_the_top_on_the_structures_mesh": -0.41, "parting_Mo1–O5_Å": 4.01, "bonded": "Mo to 3 Mo and 3 Si; I to 1 Mo (×3); O to 1 Mo and 2 Si"}}, "at_the_top": {"bonds_to_the_slab_Å": {"Mo1–Si(s)": [2.35, 2.52], "Mo1–Mo(s)": [2.96, 3.12], "I2–Mo(s)": [2.86], "I3–Mo(s)": [2.92], "I4–Mo(s)": [2.87], "O5–Si(s)": [1.8, 1.85], "O5–Mo(s)": [2.12]}, "own_bonds_Å": {"Mo1–I2": 2.74, "Mo1–I3": 2.89, "Mo1–I4": 2.74}, "bader_charge_e": -2.1, "bader_charges_e": {"Mo1": 0.51, "I2": -0.36, "I3": -0.36, "I4": -0.39, "O5": -1.5}, "work_function_eV": {"clean": 4.45, "with_it": 4.71}, "d_band_centre_of_the_bonded_atoms_when_clean_eV": -0.11, "moment_of_the_cell_μB": 1.79, "largest_move_of_a_slab_atom_Å": 0.21, "wavenumbers_cm-1": "31 33 40 55 66 86 89 96 122 143 190 211 328 381 493", "structure_Å": "Mo1 0.00 0.00 1.96; I2 2.27 -1.28 2.81; I3 -1.62 -2.27 2.71; I4 -1.72 1.93 2.86; O5 2.71 1.64 1.19; Si(s) -0.61 -0.93 -0.11; Si(s) 1.23 1.24 0.15; Mo(s) 1.98 -1.36 -0.03; Mo(s) -1.41 1.73 0.02; Mo(s) -2.31 -2.77 -0.09; Si(s) 3.73 0.65 0.09; Mo(s) 2.89 3.30 -0.12"}}, "notes": ["Another path has a saddle in rev-vdW-DF2, at +0.74 eV from this top."], "run_times": ["a search for a fragment's poses with the learned potential PET-MAD (89 atoms): 408 s on 16 vCPUs (AMD EPYC).", "a search for a step's saddles with the learned potential PET-MAD, 2 runs (89 atoms): 823 to 1,980 s each on 16 vCPUs (Intel Xeon).", "rev-vdW-DF2 search for a saddle and its ends in our DFT code, with the learned potential PET-MAD choosing the steps, 4 runs (89 atoms): 1,079 to 7,773 s each on 16 vCPUs (Intel Xeon).", "rev-vdW-DF2 relaxation of a slab in our DFT code (84 atoms): 23 s on 16 vCPUs (AMD EPYC).", "rev-vdW-DF2 single point on a slab in our DFT code, with a search for lower electronic states, 3 runs (84 to 89 atoms): 35 to 324 s each on 16 vCPUs (AMD EPYC, Intel Xeon).", "r²SCAN+rVV10 single point on a slab in our DFT code, with a search for lower electronic states, 2 runs (84 to 89 atoms): 251 to 261 s each on 16 vCPUs (AMD EPYC, Intel Xeon).", "optB88-vdW single point on a slab in our DFT code, with a search for lower electronic states, 2 runs (84 to 89 atoms): 63 to 484 s each on 16 vCPUs (Intel Xeon).", "RPBE single point on a slab in our DFT code, with a search for lower electronic states, 2 runs (84 to 89 atoms): 101 to 142 s each on 16 vCPUs (AMD EPYC, Intel Xeon).", "searches for saddles and their ends with a learned potential, and not DFT (89 atoms): 15 s on one shared H100.", "rev-vdW-DF2 force constants of an adsorbate by finite differences in our DFT code (89 atoms): 722 s on 16 vCPUs (AMD EPYC)."]}